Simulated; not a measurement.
{"step": "Mo(CO)6* + O* → Mo(CO)5* + CO2*", "covered_by": "O*, 16 in the cell, or 9.1 a nm²", "face": "Mo(110)", "about": "Part of a network of reactions for the thermal atomic layer deposition of Mo on itself. The slab was cut from the crystal at rev-vdW-DF2's lattice (a = 3.149 Å), and is 6.7 Å thick, with its lowest 50% of atoms held. In rev-vdW-DF2's tests of this slab with Cl, CO and an adatom, a finer k-mesh than the energies' moved an energy of adsorption by up to 0.03 eV (1.5%), a wider cell (where the site was the same) by 0.02 eV (0.8%), and more held layers by 0.02 eV (0.9%), where the percentages are of those energies' mean size. ", "method": "Plane-wave PAW DFT in our DFT code. rev-vdW-DF2 made the structures and vibrations, from starts that learned potentials proposed, and r²SCAN+rVV10, optB88-vdW and RPBE are single points on those structures. optB88-vdW is close kin to rev-vdW-DF2, so their agreement shows little. RPBE has no dispersion, so it binds large fragments too weakly, to the slab and to each other. A star marks what is adsorbed. Energies are electronic, with no zero-point energy unless they say so. PET-MAD ran with D3 dispersion. The slab is Mo100, with its lowest 50 atoms held, in a cell of 1.75 nm² by 25 Å, with a dipole correction. Its k-mesh is 2×2 shifted for structures and 3×3 for energies, which are extrapolated from a Gaussian smearing of 0.2 eV. Each energy had a search for lower electronic states. rev-vdW-DF2's also tested for a magnet, and the other methods have spin only where it found one. In a bond or a structure the slab's atoms are marked (s) and the layer's (l), and z is from the slab's highest atom under the layer alone. Atoms count as bonded within 1.22 times the sum of their covalent radii plus 0.1 Å, and hollows of different stacking aren't told apart. Wavenumbers are with the slab held still, so by the reduced mass the stretch of a bond to one of its atoms is too low, by up to about half where that atom is much the lighter. The layer is held still too, so the stretch of a heavy atom's bond to one of its light atoms can be several times too low. The layer's copies are spectators, and whatever the equation names is added to them. Every structure has that same count, which stay whole on the slab but are arranged anew, and its energy is taken against the layer alone, as its own search arranged it, which needn't be the lowest way. What is added can squeeze the spectators into the rest of a small cell, which can cost more than on a wide face at this coverage. Only a metal atom that is added, bare or in a complex, may bond to spectators, and not if one of its ligands is their like. Any other bond to one counts as another species, and so as another step. Whether such a layer would form, or last at a process's temperature, isn't tested here. Each reactant and product is at its lowest found, in a cell of its own with the whole layer. But Mo(CO)6* was sought by landing the free molecule, so a lower form may lie behind a barrier. A path may pass through such a form, and the values still count from the given one.", "the_layer_alone_in_rev-vdW-DF2": {"copies_by_their_bonds": {"O to 3 Mo": 15, "O to 4 Mo": 1}}, "search": "The learned potential PET-MAD began 18 scans and 40 guesses with the bonds half made, tried tops in 112 further arrangements of the spectators, and refined the lowest. A further search put DFT's top on the clean face among the spectators. DFT tried only the lowest few paths, and a lower one may exist. Moves between sites, of the spectators too, are taken to be faster than the step.", "known_errors": ["Against 15 barriers of small molecules on Ru, Rh, Ir and NiAl, derived from measurements (three are those of functionals that match molecular beams, one of them RPBE), the mean absolute error was 0.41 eV (46% of the mean size) in rev-vdW-DF2, 0.50 (55%) in r²SCAN+rVV10, 0.35 (39%) in optB88-vdW and 0.16 (18%) in RPBE. On average rev-vdW-DF2 put the 7 from the gas 0.56 eV (77%) too low, the 5 splittings on the surface 0.29 eV (31%) too low and the 3 recombinations 0.28 eV (22%) too high. In rev-vdW-DF2, 29 differences between them of over 0.2 eV (0.87 on average) were 58% off, and 86% had the right sign. So rev-vdW-DF2 missed our pass mark (0.2 eV and 25%, with differences under 50% off and 85% right in sign). RPBE met it. Trends between faces are barely tested. No measured case had a halogen, a precursor or a large ligand, or was on Mo or a silicide.", "In all 26 whole reactions that were checked against tabulated enthalpies (of metal halides, carbonyls and RuO₄), all four methods put the way from the gaseous precursor to the film too far uphill, by a mean 1.6 to 1.9 eV a molecule (47% to 57% of the mean size). Their spread doesn't show this error, and how it's shared among the steps is unknown.", "That check is of clean faces. Among spectators only two values were checked, water's binding among O on Ru and CO's barrier to burning among O on Rh (with 0.44 of a layer, against the measured 0.5), and the mean absolute error was 0.18 eV (20% of the mean size) in rev-vdW-DF2, 0.33 (37%) in r²SCAN+rVV10, 0.18 (21%) in optB88-vdW and 0.27 (30%) in RPBE. These are too few for a pass.", "A lower arrangement may exist. A fragment that is no step's reactant has seldom had such a start.", "Of 161 random states and tops on covered faces, a search twice as long from another seed found one lower by over 0.1 eV for 29 (18%), by 1.12 eV at most, and only a higher one for 25. It found one for 1 of the 2 that had none.", "In 14 random cases with no spin in the narrower cells, VASP's r²SCAN+rVV10 gave the saddles' heights over their two ends within 0.008 eV of this program's on average (1.0% of their mean size), and 0.04 eV at worst."], "outcome": "The top is a saddle that was converged on DFT's forces, with a negative curvature along its mode. DFT relaxations from its two sides gave the structures before and after it. Those could stop at 0.05 eV/Å, so either may be a shelf and no true minimum.", "top_above_the_reactants_eV": {"covered": {"r²SCAN+rVV10": 2.58, "optB88-vdW": 2.33, "RPBE": 2.69}, "clean": {"rev-vdW-DF2": 1.72, "r²SCAN+rVV10": 1.87, "optB88-vdW": 1.68, "RPBE": 1.51}}, "rise_of_the_top_from_the_clean_face_eV": {"r²SCAN+rVV10": 2.61, "optB88-vdW": 2.59, "RPBE": 3.21, "signs": "agree"}, "rates": {"about": "By transition-state theory, at kT/h over the highest in free energy of the top and the two sides, with no tunnelling, diffusion or count of equivalent paths. Where two fragments meet, a constant is per site, and is to be multiplied by both coverages. The adsorbate's atoms vibrate harmonically on a rigid slab, with imaginary modes and those under 50 cm⁻¹ raised to that, which understates the entropy of what is loosely bound. They leave out the layer's own vibrations and the entropy of its arrangements. The products apart have no energy here, so no rise to them is counted.", "°C": [200, 300, 400], "forward": {"rev-vdW-DF2_zero_point_change_to_the_top_eV": 0.04, "rev-vdW-DF2_prefactor_over_the_top_at_300_°C_per_s": "1.2e+12", "log10_rate_constant_per_s": {"rev-vdW-DF2": [-13.8, -9.3, -6.2], "r²SCAN+rVV10": [-15.8, -10.9, -7.5], "optB88-vdW": [-13.2, -8.8, -5.7], "RPBE": [-17.0, -11.9, -8.4], "range": [3.8, 3.1, 2.7], "range_without_RPBE": [2.6, 2.1, 1.8]}}}, "in_rev-vdW-DF2": {"apart": {"Mo(CO)6*": "Mo to 3 Mo; C to 4 Mo (×2); O to 2 Mo (×2); C to 3 Mo; O to 1 Mo", "O*": "O to 3 Mo"}, "along_the_path": {"before": {"eV_against_the_top_on_the_structures_mesh": -0.92, "parting_Mo1–C6_Å": 2.12, "forming_C6–O14_Å": 2.45, "bonded": "Mo to 4 Mo; C to 4 Mo; O to 2 Mo; C to 2 Mo; O to 1 Mo (×2); C to 3 Mo; O to 3 Mo"}, "top": {"eV_against_the_top_on_the_structures_mesh": 0.0, "parting_Mo1–C6_Å": 2.4, "forming_C6–O14_Å": 1.41, "bonded": "Mo to 4 Mo; C to 4 Mo; O to 2 Mo (×2); C to 2 Mo; O to 1 Mo (×2); C to 3 Mo"}, "after": {"eV_against_the_top_on_the_structures_mesh": -0.12, "parting_Mo1–C6_Å": 3.01, "forming_C6–O14_Å": 1.36, "bonded": "Mo to 4 Mo; C to 4 Mo; O to 2 Mo (×3); C to 3 Mo (×2); O to 1 Mo"}}, "at_the_top": {"bonds_to_the_slab_Å": {"Mo1–Mo(s)": [2.81, 2.88, 3.22, 3.25], "C4–Mo(s)": [2.03, 2.08, 2.43, 2.6], "O5–Mo(s)": [2.18, 2.19], "C6–Mo(s)": [2.17, 2.63], "O7–Mo(s)": [2.12], "C8–Mo(s)": [2.23, 2.47], "O9–Mo(s)": [2.2], "O14–Mo(s)": [2.13, 2.2]}, "own_bonds_Å": {"Mo1–C2": 2.06, "C2–O3": 1.15, "Mo1–C4": 2.57, "C4–O5": 1.32, "Mo1–C6": 2.4, "C6–O7": 1.32, "Mo1–C8": 2.14, "C8–O9": 1.25, "Mo1–C10": 2.03, "C10–O11": 1.15, "Mo1–C12": 2.01, "C12–O13": 1.15, "C6–O14": 1.41}, "bader_charge_e": -2.67, "bader_charges_e": {"Mo1": 1.19, "C2": 0.88, "O3": -1.07, "C4": -0.08, "O5": -1.05, "C6": 0.72, "O7": -1.07, "C8": 0.23, "O9": -1.08, "C10": 0.92, "O11": -1.07, "C12": 0.9, "O13": -1.07, "O14": -1.03}, "work_function_eV": {"the_layer_alone": 5.62, "with_it": 5.93}, "wavenumbers_cm-1": "39 44 57 66 77 79 82 104 124 151 210 228 232 243 268 343 350 364 369 372 382 386 394 406 413 423 453 465 486 491 519 528 550 593 699 795 1119 1169 1410 2006 2011 2045", "to_the_nearest_spectators_Å": ["O5–O(l) 2.62", "O7–O(l) 2.63", "C8–O(l) 2.69"], "structure_Å": "Mo1 0.00 0.00 2.14; C2 0.84 -1.62 3.10; O3 1.32 -2.48 3.69; C4 2.30 0.26 1.02; O5 3.48 0.54 1.55; C6 -1.61 -1.68 1.54; O7 -2.89 -1.61 1.83; C8 -0.46 2.02 1.58; O9 -0.47 3.19 2.02; C10 1.18 1.07 3.38; O11 1.82 1.69 4.11; C12 -1.45 0.21 3.51; O13 -2.28 0.36 4.30; O14 -1.21 -3.02 1.42; Mo(s) -0.80 -1.00 -0.36; Mo(s) -1.74 1.45 -0.16; Mo(s) 1.86 -1.31 -0.18; Mo(s) 1.01 1.37 -0.18; Mo(s) 4.55 -0.59 0.02; Mo(s) 3.60 2.00 -0.07; Mo(s) -3.56 -1.01 -0.10; Mo(s) 0.08 3.83 -0.01; Mo(s) -2.72 -3.56 -0.08; Mo(s) 0.03 -3.63 -0.19; O(l) 6.03 0.13 1.13; O(l) -4.88 -0.05 1.08; O(l) -3.06 2.46 1.05"}}, "notes": ["Some of the clean face's values are from a cell of another width."], "doubts": ["Some of these results are doubtful; see the notes after them."], "notes_on_the_results": {"doubts": ["On a rigid slab the saddle has no imaginary mode, so its lowest one is left out of the rates."]}, "run_times": ["a search for a fragment's layers with the learned potential PET-MAD (137 atoms): 3,365 s on 16 vCPUs (AMD EPYC).", "anneals by molecular dynamics, and relaxations with a learned potential, and not DFT (116 atoms): 121 s on one shared H100.", "relaxations with a learned potential, and not DFT (116 atoms): 2 s on one shared H100.", "rev-vdW-DF2 relaxation of a slab in our DFT code, 4 runs (116 atoms): 97 to 156 s each on 16 vCPUs (AMD EPYC).", "rev-vdW-DF2 single point on a slab in our DFT code, with a search for lower electronic states, 3 runs (116 atoms): 46 to 705 s each on 16 vCPUs (AMD EPYC).", "a search for a fragment's poses with the learned potential PET-MAD (113 atoms): 598 s on 16 vCPUs (AMD EPYC).", "a search for a step's saddles with the learned potential PET-MAD, 3 runs (114 to 130 atoms): 2,966 to 4,141 s each on 16 vCPUs (AMD EPYC, Intel Xeon).", "a search for a fragment's poses among spectators with the learned potential PET-MAD (129 atoms): 939 s on 16 vCPUs (AMD EPYC).", "rev-vdW-DF2 search for a saddle and its ends in our DFT code, with the learned potential PET-MAD choosing the steps, 4 runs (130 atoms): 1,235 to 7,814 s each on 16 vCPUs (AMD EPYC).", "r²SCAN+rVV10 single point on a slab in our DFT code, with a search for lower electronic states, 2 runs (116 to 130 atoms): 399 to 704 s each on 16 vCPUs (AMD EPYC, Intel Xeon).", "optB88-vdW single point on a slab in our DFT code, with a search for lower electronic states, 2 runs (116 to 130 atoms): 96 to 129 s each on 16 vCPUs (AMD EPYC).", "RPBE single point on a slab in our DFT code, with a search for lower electronic states, 2 runs (116 to 130 atoms): 96 to 139 s each on 16 vCPUs (AMD EPYC, Intel Xeon).", "rev-vdW-DF2 relaxation of a held top in our DFT code, with the learned potential PET-MAD choosing the steps (130 atoms): 363 s on 16 vCPUs (AMD EPYC).", "a run of our DFT code that needed more memory (130 atoms): 430 s on 16 vCPUs (Intel Xeon).", "rev-vdW-DF2 single point on a slab in our DFT code, with a search for lower electronic states (130 atoms): 464 s on 32 vCPUs (Intel Xeon).", "rev-vdW-DF2 force constants of an adsorbate by finite differences in our DFT code, 3 runs (130 atoms): 1,303 to 4,627 s each on 16 vCPUs (AMD EPYC, Intel Xeon)."]}